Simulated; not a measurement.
{"formula": "NaZnHSe", "space_group": "R-3m", "property": "relaxed structure and formation energy", "method": {"name": "r²SCAN", "program": "dft", "known_error": "On compounds other than oxides and halides in our tests, it missed measured formation enthalpies by 0.06 eV per atom and volumes by 1.6% on average. Its competing phases and elements may have used any of our builds. Put on one zero, their energies agreed within 0.13 meV per atom in nine of ten, but about one magnetic run in fifty ended in another state."}, "notes": ["A learned potential took the relaxation's first steps, and DFT finished it. No distortion of lower symmetry was looked for, except any that an order of spins or orbitals brings, so the crystal may be unstable against one.", "The hull is built from a list of measured and predicted phases of these elements, in the same method. Most of those were relaxed by a learned potential and then loosely by DFT, which in a few left the potential's cell as it was.", "The formation energy leaves out zero-point energy, which matters with so much hydrogen.", "A label such as Na1 counts that element's sites, in the structure's order.", "The formation energy is relative to bcc Na, hcp Zn, H₂ molecules and trigonal Se.", "Our list of phases has no other structure of this formula, so none was compared.", "The gap in r²SCAN is typically 20 to 30% too narrow, by our tests."], "values": {"formation_energy_eV_per_atom": -0.709, "energy_above_hull_meV_per_atom": 0, "cohesive_energy_eV_per_atom": 2.56, "band_gap_eV": 2.75, "gap_is_direct": true, "least_direct_gap_eV": 2.75, "density_g_per_cm3": 3.83, "volume_Å3_per_atom": 18.25, "magnetic_order": "none", "dimensions_of_bonding": 3, "is_polar": false, "nearest_neighbours_Å": {"Zn–H": 1.61, "Na–H": 2.44, "Zn–Se": 2.48, "Na–Se": 3.01}, "neighbours": {"Na1": "6 Se at 3.01 Å [NaSe₆ octahedron, angles 82 to 98°]", "Na2": "6 H at 2.44 Å, 6 Zn at 3.35 Å and 2 Se at 3.42 Å [NaH₆Se₂ cube]", "Zn": "1 H at 1.61 Å and 3 Se at 2.48 Å [ZnHSe₃ tetrahedron, angles 106 to 113°]", "H": "1 Zn at 1.61 Å and 3 Na at 2.44 Å", "Se": "3 Zn at 2.48 Å and 4 Na (3 at 3.01 and 1 at 3.42 Å)"}, "shortest_distances_of_other_pairs_Å": {"Na–Na": 3.96, "Zn–Zn": 3.96}, "lowest_mixture_of_other_formulas": [{"formula": "Na4Zn3Se5", "space_group": "Pnma", "share_of_atoms": 0.46, "formation_energy_eV_per_atom": -1.078, "structure_is_from": "the Materials Project"}, {"formula": "H2", "share_of_atoms": 0.25}, {"formula": "Na6ZnSe4", "space_group": "P6_3mc", "share_of_atoms": 0.16, "formation_energy_eV_per_atom": -1.211, "structure_is_from": "the Materials Project"}, {"formula": "NaZn13", "space_group": "Fm-3c", "share_of_atoms": 0.13, "formation_energy_eV_per_atom": -0.091, "structure_is_from": "the Materials Project"}], "energy_above_that_mixture_meV_per_atom": -7}, "structure": {"cell": {"a": 3.957, "c": 32.312}, "sites": [["Na", "3a", 0, 0, 0], ["Na", "3b", 0, 0, 0.5], ["Zn", "6c", 0, 0, 0.2425], ["H", "6c", 0, 0, 0.1928], ["Se", "6c", 0, 0, 0.3941]], "relaxed_in": "r²SCAN", "before_relaxation": {"source": "a calculated one from the Alexandria database", "space_group": "R-3m", "cell": {"a": 3.993, "c": 32.631}, "sites": [["Na", "3a", 0, 0, 0], ["Na", "3b", 0, 0, 0.5], ["Zn", "6c", 0, 0, 0.2422], ["H", "6c", 0, 0, 0.1923], ["Se", "6c", 0, 0, 0.3942]]}}, "notes_on_the_results": {"notes": ["Through its 6 Se, Na1 shares edges with 6 Na and 6 Zn, and corners with 6 Na (Na–Se–Na 131°) and 6 Zn. Through its 6 H and 2 Se, Na2 shares edges with 6 Na and 6 Zn, and corners with 6 Na. Through its 1 H and 3 Se, Zn shares edges with 6 Na, and corners with 3 Na and 6 Zn (Zn–Se–Zn 106°).", "The relaxed crystal is itself among the listed phases, one from Alexandria.", "No moments survive from a start with parallel spins.", "The band gap is direct, at Γ."]}, "run_times": {"relaxation_and_ground_state": ["The learned potential PET-MAD, first guess at the structure, which DFT may not use (8 atoms): 8 s on 4 vCPUs (Intel Xeon).", "r²SCAN single point (8 atoms, 100 k-points, spin-polarised): 7 s on 4 vCPUs (AMD EPYC).", "r²SCAN relaxation (8 atoms, 100 k-points, 6 steps): 6 s on 4 vCPUs (AMD EPYC).", "r²SCAN relaxation (8 atoms, 338 k-points, 2 steps): 4 s on 16 vCPUs (AMD EPYC).", "r²SCAN single point with band energies, 2 runs (8 atoms, 100 k-points): 5 s (bands at 3 k-points) and 6 s (bands at 59 k-points) on 4 vCPUs (AMD EPYC).", "Together these used 3.2 vCPU-minutes."]}}